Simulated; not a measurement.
{"formula": "KAg3F4", "space_group": "Pm-3n", "property": "spin–orbit splittings at the band edges", "method": {"name": "r²SCAN with spin–orbit coupling", "program": "dft", "known_error": "In our tests on 11 semiconductors with no atom heavier than tellurium, r²SCAN's split-off energies were typically 5% under the measured ones (in Carrier and Wei, arXiv:cond-mat/0403409), while its gaps are usually too narrow, and its spin splittings have had only one test against measurement (Sakano et al., arXiv:1205.3005)."}, "notes": ["The bands, and so the gap, were made self-consistent with spin–orbit coupling, with no atom moved.", "The crystal has an inversion, which with time reversal keeps every level twofold, so no band's spins are split.", "Coordinates of k are in the reciprocal axes of the conventional cell.", "The remaining notes are on the crystal's structure and ground state.", "r²SCAN puts Cu's and Ag's filled d levels too high, so such a compound's gap is typically 1 to 2 eV too narrow, and can close."], "values": {"r²SCAN_gap_without_the_coupling_eV": 0.57, "r²SCAN_gap_with_the_coupling_eV": 0.55, "valence_top_at": "near k = (0.5, 0.04, 0)", "conduction_bottom_at": "Γ", "valence_spin_splitting_meV": 0, "valence_spin_splitting_coefficient_α_eV_Å": 0, "conduction_spin_splitting_meV": 0, "conduction_spin_splitting_coefficient_α_eV_Å": 0}, "structure": {"cell": {"a": 6.486}, "sites": [["K", "2a", 0, 0, 0], ["Ag", "6c", 0.25, 0, 0.5], ["F", "8e", 0.25, 0.25, 0.25]], "relaxed_in": "r²SCAN", "starting_structure": "a calculated one from the Alexandria database"}, "ground_state": {"method": "r²SCAN", "program": "dft", "energy_above_hull_meV_per_atom": 66, "magnetic_order": "none"}, "notes_on_the_results": {"notes": ["Without the coupling, neither edge is a threefold level that lies clear of the other bands, so no split-off energy is given."]}, "run_times": {"this_property": ["r²SCAN+SOC single point with band energies (16 atoms, 54 k-points, with a search for the band edges over many further k-points): 10 s on 16 vCPUs (Intel Xeon)."]}}